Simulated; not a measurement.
{"material": "amorphous Si₆₉N₃₁ at 2.514 g/cm³", "family": "covalent amorphous films", "design": {"base": "Si", "second": "N", "second_percent": 31, "third": null, "third_percent": 0, "fourth": null, "fourth_percent": 0, "packing": 96}, "nominal_atomic_percent": {"N": 31.0, "Si": 69.0}, "method": "One cell of this glass, which learned potentials quenched from the melt and DFT then relaxed. One cell's values scatter about the glass's. Springs hindered gas molecules from forming while it was hot, and where there is Si they also hinder any O from bonding to C or H. The density is an input. So fast a quench leaves far more dangling bonds than a real film has, and the composition may really crystallise or unmix. VASP then calculated the cells in r²SCAN+rVV10 at one k-point, without spin. A cell counts as relaxed if no force is over 0.15 eV/Å. A learned potential proposes how the ions follow a strain or a field, and directions in which it slides are pinned. That can leave one cell's modulus a fifth too high. The moduli are Voigt's averages, an upper bound. Neighbours are counted within 0.4 Å of the sum of their covalent radii but not across four-membered rings, and their means are over the atoms other than hydrogen. The mean bond length averages each kind of bond's median, and leaves out bonds to hydrogen. The formation energy is from the elements' crystals and molecules, whose runs had their own cutoff and k-meshes, with no correction. The electrons' responses are plain r²SCAN's. The spectrum is of independent electrons on a finer mesh, with the empty bands raised by HSE06's shift. The index is at 633 nm, from ε∞ in a finite field, with that spectrum's dispersion. A defect's absorption can pull a cell's index below √ε∞.", "check_against_measurements": {"summary": "Against measurements on deposited films, at their measured densities, this method's mean error, and its root-mean-square error in a change, were: Young's modulus 15% high and 31% (9 cases, and 4 with no value); index 31% high and 76% (10 cases, and 7 with no value); dielectric constant κ 4% low and 23% (13 cases, and 1 with no value). Over amorphous materials of all sorts, they were 1% high and 2% for 50 bond lengths, and 1% high and 13% for 53 coordination numbers. The index did no better than predicting no change. No formation energy or thermal conductivity was compared.", "properties": {"Young's modulus": {"bar": "missed, with an error in a change of 31%, against a bar of 22% and 143% for predicting no change", "least_change_taken_as_resolved": "37%"}, "dielectric constant κ": {"bar": "missed, with an error in a change of 23%, against a bar of 15% and 40% for predicting no change", "least_change_taken_as_resolved": "27%"}, "mean bond length": {"bar": "missed, with an error in a change of 2.7% among films, against a bar of 2% and 22% for predicting no change", "least_change_taken_as_resolved": "4%"}, "mean coordination number": {"bar": "missed, with an error in a change of 13% (15% among films), against a bar of 10% and 69% for predicting no change", "least_change_taken_as_resolved": "17%"}}, "failed": {"refractive index": "an error in a change of 76%, against a bar of 3.5% and 18% for predicting no change"}}, "atoms_in_the_cell": {"N": 32, "Si": 71}, "density_g_per_cm3": 2.514, "youngs_modulus_gpa": 158.317, "mean_coordination": 3.612, "mean_bond_length_angstrom": 2.06, "formation_energy_ev_per_atom": -0.377, "pressure_gpa": -3.307, "bulk_modulus_gpa": 98.018, "shear_modulus_gpa": 64.315, "hse06_gap_between_levels_at_gamma_ev": 0.244, "failures": ["It gave no response to a field. Its gap in r²SCAN is under 0.25 eV, which is too narrow for a finite field."], "structure_from_the_learned_potential": {"cubic_cell_side_angstrom": 11.728, "positions_angstrom": {"N": [[9.169, 0.057, 3.263], [2.291, 0.604, 4.212], [2.234, 6.917, 2.526], [3.293, 8.872, 6.05], [7.561, 2.708, 9.146], [6.539, 0.84, 2.71], [8.779, 2.745, 3.279], [0.703, 8.868, 1.339], [10.389, 4.08, 10.098], [4.481, 2.786, 2.208], [11.45, 1.842, 3.61], [2.413, 9.556, 3.557], [10.403, 0.262, 5.678], [10.268, 9.863, 7.561], [3.536, 11.563, 6.599], [2.652, 4.651, 1.124], [0.995, 10.429, 5.873], [3.547, 8.974, 1.191], [1.833, 1.818, 1.669], [10.257, 11.24, 10.306], [6.676, 2.036, 0.104], [9.427, 2.916, 6.861], [7.877, 4.651, 11.286], [7.69, 1.131, 5.366], [6.731, 3.472, 6.463], [10.083, 10.427, 1.158], [0.023, 10.895, 3.32], [8.769, 0.448, 7.963], [8.177, 5.196, 8.464], [6.053, 0.91, 7.587], [4.734, 10.837, 4.305], [4.829, 1.847, 5.083]], "Si": [[10.584, 4.01, 6.047], [9.831, 6.19, 1.848], [6.402, 4.423, 4.963], [6.582, 6.63, 5.624], [10.681, 0.383, 3.959], [3.839, 0.434, 5.018], [5.58, 11.072, 2.794], [2.198, 3.927, 4.343], [7.72, 5.463, 1.163], [1.38, 3.817, 6.542], [10.993, 10.348, 6.056], [1.908, 10.545, 9.093], [1.517, 6.297, 3.998], [9.983, 7.128, 11.352], [6.729, 7.665, 0.988], [9.112, 8.554, 7.16], [5.367, 9.522, 8.95], [1.451, 1.924, 3.368], [10.532, 6.45, 6.53], [10.448, 3.273, 3.602], [0.564, 6.548, 8.345], [7.978, 1.185, 3.653], [1.571, 8.271, 9.735], [7.947, 8.388, 4.979], [3.07, 2.943, 1.105], [7.436, 8.368, 8.841], [8.016, 3.623, 7.715], [2.951, 7.159, 5.693], [10.152, 11.316, 8.571], [3.557, 6.006, 1.854], [9.113, 1.182, 6.417], [4.74, 4.119, 10.322], [0.035, 10.451, 1.593], [7.363, 1.012, 8.818], [5.353, 10.742, 10.975], [3.905, 10.685, 1.033], [1.458, 10.785, 4.236], [11.494, 0.791, 10.767], [6.804, 6.283, 8.039], [0.493, 0.682, 8.597], [6.872, 3.349, 10.662], [3.935, 9.27, 4.449], [11.036, 4.248, 1.523], [0.322, 4.594, 9.803], [3.685, 0.216, 9.904], [0.527, 7.661, 0.011], [2.531, 5.701, 7.407], [4.731, 7.0, 4.144], [9.11, 10.702, 11.475], [6.263, 1.82, 6.114], [6.113, 2.274, 1.779], [10.442, 2.889, 11.408], [2.435, 10.196, 6.842], [4.694, 11.61, 7.881], [3.931, 7.799, 9.798], [1.493, 2.799, 8.703], [10.953, 6.803, 4.094], [8.189, 8.576, 11.049], [4.464, 3.264, 4.026], [4.519, 5.758, 8.765], [4.432, 7.675, 0.39], [1.132, 5.243, 0.361], [9.052, 5.211, 10.097], [1.597, 0.32, 0.702], [7.043, 9.191, 2.822], [2.19, 8.587, 2.173], [7.441, 3.841, 2.884], [3.194, 2.434, 10.416], [10.159, 8.934, 4.315], [9.13, 10.179, 2.608], [7.15, 0.439, 11.147]]}}, "structure_relaxed_by_dft": {"cubic_cell_side_angstrom": 11.728, "positions_angstrom": {"N": [[9.184, 0.066, 3.248], [2.31, 0.602, 4.214], [2.213, 6.903, 2.562], [3.295, 8.863, 6.055], [7.56, 2.704, 9.149], [6.541, 0.823, 2.702], [8.8, 2.734, 3.275], [0.688, 8.844, 1.362], [10.368, 4.083, 10.111], [4.516, 2.822, 2.187], [11.472, 1.849, 3.62], [2.426, 9.554, 3.562], [10.415, 0.262, 5.669], [10.271, 9.871, 7.549], [3.545, 11.553, 6.59], [2.656, 4.656, 1.145], [1.008, 10.428, 5.867], [3.538, 8.941, 1.207], [1.862, 1.804, 1.672], [10.268, 11.24, 10.312], [6.676, 2.031, 0.093], [9.434, 2.918, 6.859], [7.862, 4.668, 11.276], [7.706, 1.136, 5.36], [6.736, 3.466, 6.47], [10.084, 10.424, 1.154], [0.041, 10.908, 3.31], [8.786, 0.449, 7.962], [8.156, 5.206, 8.466], [6.062, 0.899, 7.587], [4.749, 10.825, 4.313], [4.85, 1.839, 5.072]], "Si": [[10.574, 4.044, 6.071], [9.799, 6.184, 1.815], [6.45, 4.407, 4.955], [6.577, 6.614, 5.604], [10.697, 0.387, 3.95], [3.853, 0.431, 5.017], [5.575, 11.062, 2.789], [2.228, 3.905, 4.357], [7.677, 5.453, 1.163], [1.396, 3.827, 6.558], [11.009, 10.356, 6.048], [1.926, 10.555, 9.095], [1.485, 6.244, 4.016], [9.98, 7.144, 11.331], [6.727, 7.662, 0.961], [9.065, 8.601, 7.175], [5.329, 9.535, 8.962], [1.474, 1.917, 3.375], [10.514, 6.469, 6.562], [10.456, 3.269, 3.609], [0.553, 6.576, 8.382], [7.985, 1.182, 3.643], [1.552, 8.297, 9.761], [8.004, 8.334, 4.948], [3.076, 2.944, 1.102], [7.391, 8.391, 8.841], [8.016, 3.628, 7.714], [2.915, 7.16, 5.705], [10.176, 11.328, 8.578], [3.532, 6.032, 1.854], [9.13, 1.181, 6.413], [4.743, 4.096, 10.213], [0.047, 10.454, 1.583], [7.371, 0.996, 8.823], [5.332, 10.75, 10.983], [3.898, 10.66, 1.051], [1.47, 10.792, 4.226], [11.518, 0.792, 10.774], [6.781, 6.298, 8.025], [0.523, 0.68, 8.598], [6.873, 3.349, 10.657], [3.94, 9.265, 4.452], [11.003, 4.234, 1.521], [0.303, 4.611, 9.823], [3.675, 0.237, 9.902], [0.518, 7.654, 0.033], [2.501, 5.722, 7.418], [4.701, 6.989, 4.162], [9.111, 10.721, 11.478], [6.276, 1.808, 6.114], [6.146, 2.27, 1.779], [10.338, 2.854, 11.411], [2.444, 10.193, 6.843], [4.688, 11.62, 7.884], [3.91, 7.793, 9.798], [1.453, 2.813, 8.71], [10.919, 6.791, 4.088], [8.188, 8.589, 11.036], [4.501, 3.264, 4.02], [4.513, 5.782, 8.721], [4.438, 7.672, 0.389], [1.107, 5.245, 0.395], [9.046, 5.232, 10.093], [1.614, 0.299, 0.717], [7.065, 9.184, 2.804], [2.179, 8.573, 2.194], [7.467, 3.834, 2.883], [3.173, 2.451, 10.415], [10.187, 8.933, 4.294], [9.15, 10.184, 2.616], [7.145, 0.426, 11.161]]}}, "run_times": ["melt and quenches on learned NEPs in LAMMPS, and an anneal on PET-MAD-S 1.6, 6 runs (97 to 103 atoms): 3,628 to 4,454 s each on 4 vCPUs (AMD EPYC).", "r²SCAN+rVV10 relaxation in VASP, 6 runs (97 to 103 atoms): 429 to 1,290 s each on 16 vCPUs (AMD EPYC).", "r²SCAN response to a field in VASP, with no result, 2 runs: 36 to 72 s each on 16 vCPUs (AMD EPYC, Intel Xeon).", "r²SCAN+rVV10 elastic constants in VASP, 6 runs (97 to 103 atoms): 865 to 1,314 s each on 16 vCPUs (AMD EPYC).", "HSE06 levels in VASP, 4 runs (97 to 103 atoms): 86 to 1,050 s each on 16 vCPUs (AMD EPYC, Intel Xeon).", "r²SCAN optical spectrum in VASP, 4 runs (97 to 103 atoms): 401 to 845 s each on 16 vCPUs (AMD EPYC).", "r²SCAN response to a field in VASP, 2 runs (97 to 103 atoms): 1,418 to 1,563 s each on 16 vCPUs (AMD EPYC).", "r²SCAN+rVV10 force constants in VASP, 2 runs (97 to 103 atoms): 609 to 947 s each on 16 vCPUs (AMD EPYC).", "r²SCAN response to a field in VASP (again, by damped steps, as the Born charges had missed their sum rule) (97 atoms): 9,740 s on 16 vCPUs (AMD EPYC)."]}